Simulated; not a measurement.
{"formula": "NaBiMoO4(SO4)", "space_group": "I-4", "property": "relaxed structure and formation energy", "method": {"name": "r²SCAN", "program": "dft", "known_error": "On oxides and halides in our tests, it missed measured formation enthalpies by 0.07 eV per atom and volumes by 1% on average. Its competing phases and elements may have used any of our builds. Put on one zero, their energies agreed within 0.13 meV per atom in nine of ten, but about one magnetic run in fifty ended in another state."}, "notes": ["A learned potential took the relaxation's first steps, and DFT finished it. No distortion of lower symmetry was looked for, except any that an order of spins or orbitals brings, so the crystal may be unstable against one.", "The values with spin–orbit coupling rest on a further run, with no atom moved. All the others leave it out. In our tests on four compounds of Pb, formation energies lay 0.12 eV per atom below measured enthalpies on average without the coupling, and 0.03 below with it.", "The hull is built from a list of measured and predicted phases of these elements, in the same method. Most of those were relaxed by a learned potential and then loosely by DFT, which in a few left the potential's cell as it was.", "In our tests the cohesive energies of 22 transition metals missed by 0.4 eV per atom on average, and a compound carries its elements' errors in proportion.", "Without spin–orbit coupling, which lowers free atoms of Tl, Pb, Bi and Po, the cohesive energy is too high.", "A label such as O1 counts that element's sites, in the structure's order.", "Our list of phases has no other structure of this formula, so none was compared.", "With spin–orbit coupling a gap in r²SCAN is usually too narrow, so it needn't be nearer the real one than the gap without."], "values": {"formation_energy_eV_per_atom": -1.829, "energy_above_hull_meV_per_atom": 15, "cohesive_energy_eV_per_atom": 4.72, "band_gap_eV": 3.66, "gap_is_direct": false, "least_direct_gap_eV": 3.84, "density_g_per_cm3": 5.36, "volume_Å3_per_atom": 12.6, "magnetic_order": "none", "formation_energy_with_spin_orbit_eV_per_atom": -1.781, "band_gap_with_spin_orbit_eV": 3.16, "least_direct_gap_with_spin_orbit_eV": 3.31, "dimensions_of_bonding": 3, "is_polar": false, "nearest_neighbours_Å": {"S–O": 1.49, "Mo–O": 1.77, "Bi–O": 2.39, "Na–O": 2.45}, "neighbours": {"Na": "8 O (4 at 2.45 and 4 at 2.65 Å) [NaO₈ triangular dodecahedron]", "Bi": "8 O (4 at 2.39 and 4 at 2.56 Å) [BiO₈ triangular dodecahedron]", "Mo": "4 O at 1.77 Å [MoO₄ tetrahedron, angles 107 to 114°]", "S": "4 O at 1.49 Å", "O1": "1 S at 1.49 Å, 1 Bi at 2.56 Å and 1 Na at 2.65 Å", "O2": "1 Mo at 1.77 Å, 1 Bi at 2.39 Å and 1 Na at 2.45 Å"}, "shortest_distances_of_other_pairs_Å": {"Na–Mo": 3.6, "Na–Bi": 3.87, "Bi–Mo": 3.87}, "lowest_mixture_of_other_formulas": [{"formula": "NaBiMo2O8", "space_group": "I-4", "share_of_atoms": 0.5, "formation_energy_eV_per_atom": -2.047, "structure_is_from": "the Materials Project"}, {"formula": "NaBi(SO4)2", "space_group": "P2_1/m", "share_of_atoms": 0.5, "formation_energy_eV_per_atom": -1.642, "structure_is_by_analogy": true}], "energy_above_that_mixture_meV_per_atom": 15}, "structure": {"cell": {"a": 5.094, "c": 11.65}, "sites": [["Na", "2a", 0, 0, 0], ["Bi", "2c", 0, 0.5, 0.25], ["Mo", "2b", 0, 0, 0.5], ["S", "2d", 0, 0.5, 0.75], ["O", "8g", 0.1313, 0.2978, 0.8222], ["O", "8g", 0.1286, 0.7384, 0.417]], "relaxed_in": "r²SCAN", "before_relaxation": {"source": "a calculated one from the Open Quantum Materials Database", "space_group": "I-4", "cell": {"a": 5.102, "c": 11.545}, "sites": [["Na", "2a", 0, 0, 0], ["Bi", "2c", 0, 0.5, 0.25], ["Mo", "2b", 0, 0, 0.5], ["S", "2d", 0, 0.5, 0.75], ["O", "8g", 0.1331, 0.2984, 0.8234], ["O", "8g", 0.1335, 0.7355, 0.4167]]}}, "notes_on_the_results": {"notes": ["Through its 8 O, Na shares edges with 4 Bi, and corners with 4 Mo and 4 S. Through its 8 O, Bi shares edges with 4 Na, and corners with 4 Mo and 4 S. Through its 4 O, Mo shares corners with 4 Na and 4 Bi. Through its 4 O, S shares corners with 4 Na and 4 Bi.", "The formation energy is relative to bcc Na, rhombohedral Bi, bcc Mo, orthorhombic S₈ and O₂ molecules.", "No moments survive from a start with parallel spins.", "The band gap is indirect, from the zone-boundary point k = (0.5, 0, 0.5) to Γ. The least direct gap lies at the zone-boundary point k = (0.5, 0, 0.5). Here k is in the reciprocal axes of the conventional cell.", "Without spin–orbit coupling, a wide gap in r²SCAN of an oxide of Bi is typically within about 10% of the measured edge of absorption."]}, "run_times": {"relaxation_and_ground_state": ["The learned potential PET-MAD, first guess at the structure, which DFT may not use (12 atoms): 18 s on 4 vCPUs (AMD EPYC).", "r²SCAN single point, 3 runs (12 atoms): from 11 s (36 k-points) to 23 s (256 k-points) on 4 vCPUs (Intel Xeon), summing to 48 s.", "r²SCAN relaxation (12 atoms, 75 k-points, 5 steps): 13 s on 4 vCPUs (Intel Xeon).", "r²SCAN single point with band energies, 2 runs (12 atoms, 75 k-points): 11 s (bands at 26 k-points) and 32 s (bands at 80 k-points) on 4 vCPUs (Intel Xeon).", "r²SCAN+SOC single point with band energies (12 atoms, 36 k-points, bands at 9 k-points): 25 s on 4 vCPUs (Intel Xeon).", "r²SCAN+SOC single point with band energies (12 atoms, 36 k-points, with a search for the band edges over many further k-points): 15 s on 16 vCPUs (Intel Xeon).", "Together these used 14 vCPU-minutes."]}}